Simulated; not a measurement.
{"material": "AlN with B on 4.17% of the cation sites, stress-free", "series": ["AlN with 2 X on cation sites, in a cell of 48 formula units, stress-free: the element X changes", "AlN with n B on cation sites, in a cell of 48 formula units, stress-free: the number n changes", "Wurtzites with 2 B on cation sites, in a cell of 48 formula units, stress-free: the host changes"], "method": "Plane-wave PAW DFT in our DFT code, with static nuclei, in a neutral periodic cell of 48 formula units, Al46B2N48. Structures were searched with the learned potential PET-MAD, which also proposed the steps, and relaxed on r²SCAN+rVV10's forces at the k-point (¼, ¼, ¼). Values in r²SCAN, PBEsol and LDA are each relaxed again in that functional, on its own lattice, and HSE06's are single points on the r²SCAN+rVV10 structures. Energies, gaps and charges are taken on four k-points that include Γ, after a search for lower electronic states, which also tries spin in the main method, and in the others if the gap is narrow. A gap is between the last filled and the first empty level there, a defect's included. The smooth cutoff is centred at 570 eV, or 510 eV in HSE06. The cell's size and c/a are free, and it keeps its hexagonal shape. The cations are in one fixed quasi-random arrangement. Coordinations are Hoppe's effective ones, with their weighted bond lengths. The dopants' and vacancies' sites aren't searched again in the reversed state, so it can differ in energy. Uniform reversal is a climbing elastic band on which the columns of atoms along c are held in step. The atoms are otherwise free. A barrier is its top over the starting state. That top wasn't tested for a second unstable direction, so a lower way may lie beside it. The polarisation is half the charge that a reversal moves along c, by Berry phases. Those phases, and the images' and the reversed state's energies, are at (¼, ¼, ¼). The steepest slope is the field along c at which the band's own path would run downhill throughout. Nothing is relaxed in a field, so it only estimates the intrinsic coercive field. Real films switch by nuclei and moving walls, at lower fields. The free path holds no atoms, and its barrier depends on the cell's size. It was searched with PET-MAD, on which its way between the saddles rests. The other methods have only the saddle that is highest in the main one.", "known_errors": ["The checks against measurements give mean differences, for r²SCAN+rVV10 unless another method is named. Our marks were set beforehand. A value's is in brackets, and changes between compositions or stresses have to be within 50% of their size, with 80% going the right way.", "The polarisation, against the remanent one of AlScN, AlBN, AlYN, AlGdN, GaScN and ZnMgO films: 7% off on 15 values (mark 10%); the changes are 37% off; 6 of 6 go the right way. This met our marks.", "The steepest slope of a uniform reversal's energy against its polarisation, in stress-free cells, against alloy films' coercive fields: 4.0 times as large on 9 values (mark 50%). This missed our marks. In clamped AlScN it's 6 times. Films switch by nuclei and moving walls.", "That slope's relative changes, against those of coercive fields: the changes are 39% off; 12 of 14 go the right way. This met our marks.", "Barriers have no measured values. Other dopants weren't checked, nor the effects of vacancies.", "VASP's r²SCAN+rVV10 differs by 1% on 6 barriers (of 228 meV per formula unit on average).", "In undoped crystals, on 24 barriers (of 409 meV per formula unit on average), the differences from the RPA are 3% for r²SCAN+rVV10, 4% for r²SCAN, 8% for PBEsol, 4% for LDA and 2% for HSE06.", "The free path is searched twice, the second time harder, and the lower sound one is kept. ", "Our DFT code warns that the Berry phases' mesh is coarse, but 2×2×4 k-points changed 7 polarisations by 0.2% at most.", "Another quasi-random arrangement of the dopants changed 12 uniform barriers by 4% on average, and 19 meV per formula unit at most."], "starting_state": {"r²SCAN+rVV10": {"a_A": 3.082, "c_A": 4.94, "c_over_a": 1.603, "mean_u": 0.3814, "least_and_most_buckling_of_a_column_A": [0.56, 0.71], "volume_per_cation_site_A3": 20.32, "by_element": {"Al": {"coordination": 4.0, "bond_A": 1.886, "bader_charge_e": 2.5}, "B": {"coordination": 4.0, "bond_A": 1.666, "bader_charge_e": 2.19}, "N": {"coordination": 3.9, "bond_A": 1.87, "bader_charge_e": -2.49}}}, "gap_eV": {"r²SCAN+rVV10": 4.92, "HSE06": 5.66}}, "uniform_reversal": {"by the layered hexagonal structure": {"motion": "Each buckled layer flattens, and buckles the other way.", "barrier_meV_per_formula_unit": {"r²SCAN+rVV10": 255.6, "r²SCAN": 264.4, "PBEsol": 224.5, "LDA": 223.7, "HSE06": 255.1}, "polarisation_uC_per_cm2": {"r²SCAN+rVV10": 137.1, "r²SCAN": 136.9, "PBEsol": 136.0, "LDA": 138.2}, "steepest_slope_as_a_field_there_and_back_MV_per_cm": {"r²SCAN+rVV10": [33.3, 33.3], "r²SCAN": [34.0, 34.0], "PBEsol": [29.5, 29.5], "LDA": [30.3, 30.2]}, "reversed_state's_energy_meV_per_formula_unit": {"r²SCAN+rVV10": 0.0, "r²SCAN": 0.0, "PBEsol": 0.0, "LDA": 0.0}, "r²SCAN+rVV10": {"anions'_mean_travel_against_the_cations_A": 1.171, "effective_charge_of_an_anion_over_that_travel_e": -2.97, "images": {"charge_switched_uC_per_cm2": [0.0, 8.3, 19.6, 35.9, 60.7, 93.8, 137.2, 180.5, 213.5, 238.3, 254.7, 265.9, 274.3], "energy_meV_per_formula_unit": [0.0, 19.0, 65.1, 131.1, 203.0, 247.2, 255.9, 247.2, 203.0, 131.3, 65.0, 19.0, 0.0], "largest_force_left_eV_per_A": 0.07}}, "top": {"r²SCAN+rVV10": {"a_A": 3.247, "c_A": 4.197, "c_over_a": 1.292, "mean_u": 0.5, "least_and_most_buckling_of_a_column_A": [0.0, 0.0], "volume_per_cation_site_A3": 19.17, "by_element": {"Al": {"coordination": 4.5, "bond_A": 1.934, "bader_charge_e": 2.53}, "B": {"coordination": 3.0, "bond_A": 1.588, "bader_charge_e": 2.23}, "N": {"coordination": 4.2, "bond_A": 1.901, "bader_charge_e": -2.52}}}, "gap_eV": {"r²SCAN+rVV10": 3.72, "HSE06": 4.44}}}}, "lowest_free_path_found": {"search": "PET-MAD relaxed 10 paths, towards 1 reversed state. The one that was kept, by its r²SCAN+rVV10 top, began as the route by the layered hexagonal structure, taken by single columns. It has 23 high summits in PET-MAD, of which r²SCAN+rVV10 refined 1.", "barrier_meV_per_formula_unit": {"r²SCAN+rVV10": 87.0, "r²SCAN": 83.6, "PBEsol": 84.5, "LDA": 87.9, "HSE06": 84.0}, "r²SCAN+rVV10": {"barrier_eV_per_cell": 4.18, "barrier_over_the_lowest_uniform_one": 0.34, "columns_at_the_top": {"under a fifth of the way": 10, "on their way": 1, "over four fifths of the way": 13}}, "top": {"r²SCAN+rVV10": {"a_A": 3.092, "c_A": 5.001, "c_over_a": 1.617, "mean_u": 0.5153, "least_and_most_buckling_of_a_column_A": [-0.74, 0.73], "volume_per_cation_site_A3": 20.71, "by_element": {"Al": {"coordination": 3.9, "bond_A": 1.882, "bader_charge_e": 2.5}, "B": {"coordination": 4.0, "bond_A": 1.653, "bader_charge_e": 2.21}, "N": {"coordination": 3.8, "bond_A": 1.864, "bader_charge_e": -2.49}}}, "gap_eV": {"r²SCAN+rVV10": 4.45, "HSE06": 5.18}}}, "changes": {"from": "AlN, stress-free", "the barrier to uniform reversal by the layered hexagonal structure, in meV per formula unit": {"r²SCAN+rVV10": 29.4, "r²SCAN": 29.6, "PBEsol": 30.0, "LDA": 29.6, "HSE06": 31.5, "methods_agree_on_the_sign": "yes"}, "the barrier on the lowest free path found, in meV per formula unit": {"r²SCAN+rVV10": -8.0, "r²SCAN": -7.8, "PBEsol": -8.0, "LDA": -8.1, "HSE06": -8.0, "methods_agree_on_the_sign": "yes"}, "the polarisation that reverses by the layered hexagonal structure, in μC/cm²": {"r²SCAN+rVV10": 2.1, "r²SCAN": 2.2, "PBEsol": 2.2, "LDA": 2.2, "methods_agree_on_the_sign": "yes"}}, "r²SCAN+rVV10_structure_at_the_top_by_the_layered_hexagonal_structure": {"cell_A": [[9.742, 0.0, 0.0], [0.0, 11.25, 0.0], [0.0, 0.0, 8.394]], "fractional_positions": {"Al": "0.9986 0.9980 0.9722; 0.1672 0.2485 0.9714; 0.9981 0.1659 0.2219; 0.1673 0.4140 0.2221; 0.0047 0.0001 0.4685; 0.1692 0.2419 0.4695; 0.9994 0.1660 0.7188; 0.1672 0.4147 0.7186; 0.0006 0.5007 0.9719; 0.1664 0.7504 0.9740; 0.9953 0.6665 0.2222; 0.1713 0.9189 0.2169; 0.0019 0.5008 0.4688; 0.1724 0.7550 0.4667; 0.0014 0.6686 0.7185; 0.1710 0.9187 0.7236; 0.3346 0.9986 0.9713; 0.4998 0.2511 0.9722; 0.3353 0.1605 0.2168; 0.5020 0.4219 0.2221; 0.4980 0.2447 0.4686; 0.3339 0.1616 0.7242; 0.5002 0.4155 0.7185; 0.3334 0.4997 0.9718; 0.5045 0.7482 0.9668; 0.3398 0.6655 0.2211; 0.5009 0.9138 0.2164; 0.3335 0.4994 0.4689; 0.4991 0.7528 0.4743; 0.3330 0.6675 0.7195; 0.4955 0.9184 0.7238; 0.6670 0.9992 0.9711; 0.8328 0.2519 0.9721; 0.6665 0.1672 0.2218; 0.8308 0.4247 0.2212; 0.6602 0.0011 0.4696; 0.8327 0.2526 0.4686; 0.6666 0.1670 0.7189; 0.8328 0.4181 0.7193; 0.6661 0.5051 0.9665; 0.8290 0.7480 0.9671; 0.8276 0.9117 0.2240; 0.6647 0.5061 0.4739; 0.8287 0.7477 0.4738; 0.6654 0.6681 0.7194; 0.8336 0.9162 0.7167", "B": "0.3341 0.9987 0.4690; 0.6659 0.6679 0.2217", "N": "0.9989 0.9961 0.2249; 0.1685 0.2464 0.2238; 0.9978 0.1667 0.4688; 0.1685 0.4124 0.4708; 0.0008 0.9989 0.7158; 0.1682 0.2471 0.7171; 0.9992 0.1655 0.9719; 0.1661 0.4152 0.9699; 0.0022 0.4999 0.2219; 0.1679 0.7516 0.2236; 0.0010 0.6705 0.4658; 0.1924 0.9296 0.4701; 0.0008 0.5011 0.7188; 0.1674 0.7513 0.7171; 0.9992 0.6677 0.9749; 0.1629 0.9153 0.9704; 0.3365 0.9965 0.2001; 0.4998 0.2515 0.2238; 0.3346 0.1398 0.4691; 0.5003 0.4151 0.4669; 0.3340 0.9996 0.7404; 0.4978 0.2491 0.7170; 0.3343 0.1693 0.9719; 0.5023 0.4175 0.9738; 0.3323 0.4993 0.2199; 0.5250 0.7393 0.2233; 0.3350 0.6663 0.4662; 0.4750 0.9273 0.4674; 0.3338 0.5003 0.7209; 0.4952 0.7535 0.7179; 0.3347 0.6677 0.9745; 0.5048 0.9131 0.9728; 0.6650 0.0004 0.2245; 0.8315 0.2542 0.2199; 0.6677 0.1673 0.4709; 0.8315 0.4202 0.4669; 0.6653 0.9989 0.7163; 0.8339 0.2515 0.7208; 0.6663 0.1664 0.9699; 0.8318 0.4195 0.9736; 0.6654 0.5268 0.2217; 0.8076 0.7370 0.2206; 0.6635 0.6701 0.4906; 0.8321 0.9151 0.4671; 0.6657 0.4973 0.7188; 0.8371 0.7513 0.7204; 0.6660 0.6670 0.9503; 0.8326 0.9154 0.9737"}}, "run_times": ["one route's r²SCAN+rVV10 relaxations and elastic bands in our DFT code, with starts and steps from PET-MAD (96 atoms): 657 s on 4 vCPUs (AMD EPYC).", "a search for paths with PET-MAD, and its r²SCAN+rVV10 saddles in our DFT code (96 atoms): 3,299 s on 8 vCPUs (AMD EPYC).", "a search for paths with PET-MAD, and its r²SCAN+rVV10 saddles in our DFT code (96 atoms): 3,294 s on 16 vCPUs (AMD EPYC).", "r²SCAN+rVV10 single points in our DFT code, with a search for lower electronic states and Bader charges (96 atoms): 211 s on 16 vCPUs (AMD EPYC).", "the phases, bands and saddle relaxed again in r²SCAN, in our DFT code, with steps from PET-MAD (96 atoms): 169 s on 8 vCPUs (AMD EPYC).", "r²SCAN single points in our DFT code, with a search for lower electronic states (96 atoms): 41 s on 16 vCPUs (AMD EPYC).", "the phases, bands and saddle relaxed again in PBEsol, in our DFT code, with steps from PET-MAD (96 atoms): 239 s on 8 vCPUs (AMD EPYC).", "PBEsol single points in our DFT code, with a search for lower electronic states (96 atoms): 33 s on 16 vCPUs (AMD EPYC).", "the phases, bands and saddle relaxed again in LDA, in our DFT code, with steps from PET-MAD (96 atoms): 372 s on 8 vCPUs (AMD EPYC).", "LDA single points in our DFT code, with a search for lower electronic states (96 atoms): 26 s on 16 vCPUs (AMD EPYC).", "HSE06 single points in our DFT code, with a search for lower electronic states (96 atoms): 28 s on one H200.", "r²SCAN+rVV10 single points in our DFT code, with a search for lower electronic states and Berry phases (96 atoms): 88 s on 8 vCPUs (AMD EPYC).", "r²SCAN single points in our DFT code, with a search for lower electronic states and Berry phases (96 atoms): 68 s on 16 vCPUs (AMD EPYC).", "PBEsol single points in our DFT code, with a search for lower electronic states and Berry phases (96 atoms): 43 s on 16 vCPUs (AMD EPYC).", "LDA single points in our DFT code, with a search for lower electronic states and Berry phases (96 atoms): 34 s on 16 vCPUs (AMD EPYC)."]}